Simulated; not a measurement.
{"material": "amorphous Ti₃₂Zr₂₆W₂₄B₁₈", "nominal_atomic_percent": {"B": 18.0, "Ti": 32.0, "W": 24.0, "Zr": 26.0}, "how_its_cells_were_made": "The learned potential PET-MAD-S 1.6 cooled 6 melts of about 100 atoms (starting temperature 4400 to 4500 K) at 120 K/ps, with its pressure corrected to DFT's, to 45% of their starting temperature, and then to 300 K in a few ps. VASP, in r²SCAN at one k-point, without spin, then relaxed each glass's atoms and volume at 0 K. So fast a quench leaves more disorder than a real glass has, and the composition may really crystallise or unmix.", "cells": 6, "density": {"method": "The volume that VASP's r²SCAN gave after the learned potential's quench.", "known_error": "Against 31 measured amorphous metals it was 3% high on average, and its root-mean-square error in a change was 9%.", "g_per_cm3": 8.55}, "resistivity": {"method": "Calculated by the Kubo–Greenwood formula, in r²SCAN without spin, by our plane-wave PAW DFT code, at 500 eV on a shifted 3×3×3 mesh. The formula's delta function is broadened to a half-width of 0.1 eV at 1/e of its height. The cells' conductivities are averaged over the axes and then over the cells. The structure is VASP's relaxed one, with no thermal motion, so the temperature enters only by the Fermi function. Spin–orbit coupling, localisation beyond the cell, and a real sample's impurities, voids and surfaces are left out.", "known_error": "It narrowly missed our bar on 93 measured amorphous metals with under 40% of Mn, Fe and Co. It was about 10% low on average, and the root-mean-square error of the logarithm was 26% (32% among films), against 53% for one constant. By a split made afterwards, the 71 that are based on transition metals give 21% against 28%, with 83% of clearly different pairs in the right order, where our bar is 85%. All ten that measure over 300 µΩ cm came out at 0.4 to 0.7 of that. Only one of the 93 held nitrogen, and none was a boride or phosphide of an early transition metal.", "numerical_tests": "In tests on other cells, a 4×4×4 mesh moved seven resistivities by −2 to +7%. In PBEsol, 200 atoms moved three glasses' by about 1%, and raised a better conductor's by 19%. Our own sum on VASP's matrix elements agreed within 3% in three cells, in r²SCAN and PBEsol.", "cautions": ["Some of these results are doubtful; see the notes after them."], "at_300_k_microohm_cm": 180.0, "its_standard_error_over_the_cells": 4.0, "by_cell_microohm_cm": {"1": 177.0, "2": 162.0, "3": 178.0, "4": 185.0, "5": 194.0, "6": 184.0}, "at_other_broadenings_microohm_cm": {"0.05 eV": 190.0, "0.2 eV": 173.0, "0.4 eV": 164.0}, "notes_on_the_results": {"cautions": ["In cells 1, 3, 4, 5 and 6, the program found no broadening at which the conductivity is level at 300 K.", "Among the checked alloys that were calculated at 100 to 200 µΩ cm, one constant did as well as this method (22%), so a small difference from another such alloy may not be real."]}}, "thermal_conductivity": {"method": "The electrons' part is from the same Kubo–Greenwood sums, in r²SCAN without spin, by our plane-wave PAW DFT code. The vibrations' part is by the harmonic theory of Allen and Feldman, in r²SCAN without spin, by our plane-wave PAW DFT code. That relaxed the atoms of cells 1 and 2 again, and found the force constants by perturbation theory, at 500 eV and Γ with the levels smeared by 0.2 eV. They were interpolated to 4×4×4 wavevectors, and the theory's delta function was given a standard deviation of 0.59 meV. The structure is frozen at every temperature. Anharmonicity and the long free paths of sound waves are left out.", "known_error": "It failed our check on 17 totals from laboratories, with a root-mean-square error of the logarithm of 44%, against 42% for a guess from one resistivity for all. Without one paper's three Fe–Sn films, whose values are indirect, those are 27 and 39%. By a split made afterwards, the seven non-magnetic ones, all bulk glasses of Zr or Pd, give 9 and 15%, but are too few to judge by. The electrons' part has the resistivity's error. In five non-magnetic glasses the vibrations' part was 0.4 to 0.8 of what the measured total leaves after the Wiedemann–Franz law. Only room temperature was compared.", "cautions": ["Some of these results are doubtful; see the notes after them."], "total_at_300_k_w_per_m_k": 4.65, "electrons_part_at_300_k_w_per_m_k": 4.15, "their_lorenz_number_v2_per_k2": 2.49e-08, "vibrations_part_at_300_k_w_per_m_k": 0.5, "total_by_temperature_w_per_m_k": {"100 K": 1.75, "150 K": 2.49, "200 K": 3.22, "250 K": 3.93, "300 K": 4.65, "400 K": 6.09, "500 K": 7.56, "600 K": 9.04}, "notes_on_the_results": {"cautions": ["In cell 2, some interpolated modes away from Γ are imaginary, and are left out."]}}, "thermopower": {"method": "The same Kubo–Greenwood sums, in r²SCAN without spin, by our plane-wave PAW DFT code.", "known_error": "It isn't converged in the mesh or the broadening, and halving or doubling that flipped its sign in about a third of 270 alloys. In three papers' nine glasses, eight of them based on Ca or Ga, its sign was right, and its root-mean-square error was 4 µV/K, against 6 for guessing zero. It didn't follow their changes with composition.", "at_300_k_microvolt_per_k": 3.1, "its_standard_error_over_the_cells": 1.0, "at_other_broadenings_microvolt_per_k": {"0.05 eV": 6.8, "0.2 eV": 1.0}}, "density_of_states": {"method": "Our sums over the same levels, in r²SCAN without spin, by our plane-wave PAW DFT code, each broadened by exp(−x²/s²) with s = 0.15 eV, and counting both spins.", "known_error": "It wasn't checked against measurements. A measured Sommerfeld coefficient is larger than the bare one, by the electrons' coupling to vibrations and spins.", "at_the_fermi_level_per_ev_and_atom": 0.82, "bare_sommerfeld_coefficient_mj_per_k2_and_mole_of_atoms": 1.9, "by_depth_below_the_fermi_level_per_ev_and_atom": {"0.5 eV": 0.98, "1 eV": 1.06, "1.5 eV": 1.02, "2 eV": 0.96, "2.5 eV": 0.85, "3 eV": 0.72, "3.5 eV": 0.57, "4 eV": 0.44, "4.5 eV": 0.32, "5 eV": 0.25, "5.5 eV": 0.19, "6 eV": 0.05, "6.5 eV": 0.06, "7 eV": 0.05, "7.5 eV": 0.18, "8 eV": 0.17}}, "thermodynamics": {"method": "Our harmonic sums over the modes of cells 1 and 2, in r²SCAN without spin, by our plane-wave PAW DFT code, at constant volume and with no part for electrons or spins.", "known_error": "They weren't checked against measurements. They leave out anharmonicity, expansion, the glass transition and the configurational entropy.", "heat_capacity_j_per_g_k": {"100 K": 0.159, "150 K": 0.205, "200 K": 0.232, "250 K": 0.249, "300 K": 0.26, "400 K": 0.273, "500 K": 0.279, "600 K": 0.283}, "vibrational_entropy_at_300_k_j_per_k_and_mole_of_atoms": 30.2, "zero_point_energy_mev_per_atom": 41.6}, "run_times": ["r²SCAN ground state and Kubo–Greenwood sums in our DFT code, 6 runs (100 atoms): 231 to 293 s each on 16 vCPUs (AMD EPYC).", "r²SCAN relaxation, perturbation theory and Allen–Feldman sums in our DFT code, 2 runs (100 atoms): 626 to 780 s each on 16 vCPUs (AMD EPYC)."]}